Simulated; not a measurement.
{"formula": "Ag2Au8Ga", "space_group": "C2/m", "property": "electric field gradients and quadrupole couplings", "method": {"name": "r²SCAN", "program": "dft", "known_error": "These runs use's own PAW data, which differ from the ground state's."}, "notes": ["The gradients are for atoms at rest. Vzz is the tensor's principal value of largest size. A coupling is the size of eQVzz/h, for the isotope's tabulated quadrupole moment Q (Stone, IAEA, INDC(NDS)-0833, 2021). A site's number counts its element's sites in the structure's order.", "Spin–orbit coupling is left out, which can move the gradients at and beside Au. In our tests it moved some heavy elements' by next to nothing, and Bi's in Bi₂Se₃ by over half."], "caution": "Some of these results are doubtful; see the notes after them.", "values": {"sites": {"Ag": {"Vzz_1e21_V_per_m2": -0.72, "asymmetry": 0.93}, "Au1": {"Vzz_1e21_V_per_m2": 4.53, "asymmetry": 0.93, "Vzz_axis": "at 17° to its shortest bond (to Ga)", "isotope": "197Au", "quadrupole_coupling_size_MHz": 59.9, "highest_NQR_line_MHz": 34.0}, "Au2": {"Vzz_1e21_V_per_m2": -5.0, "asymmetry": 0.91, "Vzz_axis": "along b", "isotope": "197Au", "quadrupole_coupling_size_MHz": 66.2, "highest_NQR_line_MHz": 37.4}, "Au3": {"Vzz_1e21_V_per_m2": -9.03, "asymmetry": 0.42, "Vzz_axis": "at 40° to its shortest bond (to Au)", "isotope": "197Au", "quadrupole_coupling_size_MHz": 119, "highest_NQR_line_MHz": 61.4}, "Au4": {"Vzz_1e21_V_per_m2": -7.6, "asymmetry": 0.26, "Vzz_axis": "at 33° to its shortest bond (to Au)", "isotope": "197Au", "quadrupole_coupling_size_MHz": 101, "highest_NQR_line_MHz": 50.9}, "Ga": {"Vzz_1e21_V_per_m2": -2.34, "asymmetry": 0.1, "isotope": "69Ga", "quadrupole_coupling_size_MHz": 9.69, "highest_NQR_line_MHz": 4.85}}}, "structure": {"cell": {"a": 14.838, "b": 4.124, "c": 6.517, "beta": 106.79}, "sites": [["Ag", "4i", 0.2749, 0, 0.3693], ["Au", "4i", 0.0895, 0, 0.4348], ["Au", "4i", 0.1817, 0, 0.9075], ["Au", "4i", 0.3666, 0, 0.8281], ["Au", "4i", 0.4521, 0, 0.2769], ["Ga", "2a", 0, 0, 0]], "relaxed_in": "r²SCAN", "starting_structure": "a calculated one from the Alexandria database"}, "ground_state": {"method": "r²SCAN", "program": "dft", "energy_above_hull_meV_per_atom": 32, "magnetic_order": "none"}, "notes_on_the_results": {"notes": ["At Au2, a coarser mesh of k-points changes the gradient by 6%.", "By Löwdin's projections in the DFT code, Au2's d orbitals hold 9.76 electrons, and dxy + dx²−y² − (dxz + dyz)/2 − dz² is 0.00, with z along the axis of Vzz; Au3's d orbitals hold 9.74 electrons, and dxy + dx²−y² − (dxz + dyz)/2 − dz² is −0.01, with z along the axis of Vzz; Au4's d orbitals hold 9.75 electrons, and dxy + dx²−y² − (dxz + dyz)/2 − dz² is 0.00, with z along the axis of Vzz. These counts move charge from anions to cations, so they compare only between sites with like neighbours, and to about 0.03 electron. A positive imbalance makes Vzz more positive, but uneven p orbitals, which aren't counted, often outweigh it.", "The gradient at Au1, Au2, Au3 and Au4 is less sure than the known error says. Those of linear gold(I) were 11 to 38% too small, and those of square-planar gold(III) up to 1.9 mm/s off, most of all where the measured one is near zero.", "At Ag and Ga, a coarser mesh of k-points may change the gradient by up to a quarter, or by 0.04 × 10²¹ V/m² where it is small.", "Where the asymmetry is near 1, Vzz's sign and axis say little."]}, "run_times": {"this_property": ["r²SCAN single point with electric field gradients (11 atoms, 1,080 k-points): 33 s on 16 vCPUs (Intel Xeon).", "r²SCAN single point with electric field gradients on a coarser k-mesh as a check (11 atoms, 450 k-points): 27 s on 4 vCPUs (Intel Xeon).", "r²SCAN single point (11 atoms, 450 k-points): 18 s on 16 vCPUs (AMD EPYC).", "Together these used 15 vCPU-minutes."]}}